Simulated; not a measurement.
{"material": "amorphous SiO₂/largely crystalline HfO₂ with an oxide layer of 75% Ce and 25% V", "family": "dipole layers between amorphous silica and largely crystalline hafnia", "design": {"dopant": "V", "codopant": "Ce", "share": 75}, "added_cations_1e14_per_cm2": {"Ce": 5.44, "V": 1.81}, "method": "Learned potentials made this structure. NEP89 quenched the two films, and PET-MAD relaxed them, and then, with every mass set to 25 u, melted the middle of the stack at 5000 K, held it at 3200 K for 4.5 ps, cooled it to 1400 K in 9 ps and then to 100 K, and relaxed it. r²SCAN at 500 eV (PAW, Γ point, dipole correction) then relaxed it for up to 12 steps, towards 0.12 eV/Å. Atoms tagged 0 stayed where the potentials put them, and those tagged 2 moved as one body. The undoped stacks' and crystalline oxides' values were calculated beforehand in the DFT code, with the same PAW files. A threshold shift is the vacuum step of a blank, which is the same stack with a layer of HfO₂, less this stack's.", "check_against_measurements": "This method missed its check: for six elements, differences between mean shifts were 0.32 V off, where 0.25 was allowed and predicting no change gives 0.44. That supports a large change's direction, and not its size. The other quantities are unchecked. No measured shift was compared for Ce. No measured shift was compared for V.", "limits": "There is no silicon channel, gate metal or fixed charge, and the layer was put at the interface by hand. The potentials have no explicit long-range electrostatics. PET-MAD's energies favour large dipoles more than r²SCAN's do, so it probably exaggerates differences between layers. The slab's free faces can set its gap. The melt's height is fixed by an assumed volume for each oxide, which the added thickness mostly repeats.", "note": "This is one small glass. Its step scatters from glass to glass by 0.6 to 1.2 V, depending on the layer, so only the mean of many is a prediction. A state's shares are as the DFT code divides it among the atoms, and another division would give other shares.", "zero_of_the_shifts": "The blank only adds HfO₂ to HfO₂, which should shift nothing, yet its vacuum step lies 0.26 ± 0.05 V from that of the stack with no layer, for an unknown cause. So the zero of these shifts is unsure by about that much, and those from the blank were mostly more negative than the measured ones.", "threshold_shift_of_all_cells_V": {"mean": -0.461, "standard_error": 0.061, "cells": 122, "mean_from_the_stack_with_no_layer": -0.198}, "r2SCAN": {"vacuum_step_hafnia_less_silica_eV": -1.408, "slab_gap_eV": 1.625, "highest_filled_state_shares": {"O": 0.95, "Si": 0.0, "Hf": 0.04, "Ce": 0.0, "V": 0.0}, "lowest_empty_state_shares": {"O": 0.03, "Si": 0.0, "Hf": 0.0, "Ce": 0.96, "V": 0.0}, "threshold_shift_V": -0.093, "largest_force_left_eV_per_angstrom": 0.084, "dopants": {"Ce": {"effective_coordination_number": 4.47, "oxygen_bond_angstrom": 2.194, "share_of_its_oxygens_on_Si": 0.09, "share_of_its_oxygens_on_Hf": 0.65}, "V": {"effective_coordination_number": 3.77, "oxygen_bond_angstrom": 1.708, "share_of_its_oxygens_on_Si": 0.12, "share_of_its_oxygens_on_Hf": 0.38}}, "Si_O_Si_bridges": 46, "oxygens_on_one_Si": 4, "O_O_bonds": 0}, "structure_from_the_learned_potentials": {"cell_angstrom": [10.5, 10.5, 30.0], "elements": "O Si O O O O Si O O O Si O O O Si O O Si O Si O Si O O O Si O Si Si O Si Si O O O O Si O O O O O Si O O O O O Si Si Si Si O O O O O O O O Si O O Si Si Si O O Si O Si O O Hf O Hf Hf Hf Hf O Hf O Hf Hf O O Hf O Hf O Hf O Hf O O Hf O O O Hf O Hf O O O O O O O O O O Hf O O O O O O O O O O O Hf Hf Hf O Hf O O Hf O O O O Hf O Hf O Hf O O O Ce O O Ce Ce V Ce O O V Ce O O O O O O O O O O Ce O O O", "tags": "0101000010011010010001010111010000100011110111101101010110111110100100111122112212211212121122221111122122211221212221111222122111121211122221211111111111111111111111111", "positions_angstrom": [[2.121, 7.28, 5.36], [6.713, 9.156, 9.913], [10.264, 1.556, 8.095], [0.822, 2.045, 20.816], [2.691, 8.242, 7.85], [8.355, 8.876, 6.915], [4.831, 10.38, 6.244], [0.05, 10.174, 6.135], [6.358, 1.387, 11.714], [6.27, 8.581, 8.483], [0.687, 0.964, 6.872], [2.887, 8.96, 11.429], [1.363, 2.377, 10.033], [10.127, 7.461, 5.732], [2.394, 7.456, 11.154], [0.096, 8.623, 8.147], [5.405, 4.219, 6.51], [4.882, 5.702, 10.298], [1.073, 3.748, 7.7], [0.381, 2.865, 8.855], [3.674, 9.359, 5.666], [8.563, 3.988, 10.499], [3.021, 3.514, 5.837], [8.911, 1.106, 11.526], [0.8, 4.905, 5.376], [9.399, 2.159, 12.648], [4.428, 8.943, 17.294], [5.469, 1.361, 13.037], [0.868, 6.426, 5.944], [7.767, 8.168, 10.668], [1.425, 3.586, 6.125], [3.498, 0.993, 8.467], [4.831, 1.484, 5.77], [4.603, 10.494, 7.836], [7.392, 0.111, 9.652], [6.742, 6.724, 6.753], [9.913, 8.779, 6.685], [4.023, 2.496, 8.069], [3.49, 0.625, 10.036], [7.102, 4.399, 15.199], [0.704, 5.049, 14.222], [7.57, 2.808, 9.97], [6.857, 8.356, 6.997], [3.504, 6.513, 10.448], [3.273, 4.869, 13.307], [9.841, 3.854, 9.552], [5.909, 6.529, 11.216], [1.055, 6.288, 7.563], [4.048, 3.74, 12.434], [7.514, 6.688, 11.314], [1.317, 7.613, 8.453], [1.712, 5.335, 13.015], [0.813, 2.128, 5.722], [1.81, 6.886, 12.548], [2.126, 0.716, 7.614], [1.043, 9.008, 16.602], [2.989, 2.594, 12.02], [6.137, 9.443, 6.001], [4.709, 4.271, 11.052], [1.233, 7.44, 10.037], [3.999, 10.094, 11.194], [0.506, 2.138, 12.603], [4.231, 0.355, 12.618], [5.452, 5.758, 7.124], [7.554, 1.338, 10.663], [3.242, 7.932, 6.332], [4.287, 6.706, 6.517], [5.374, 9.36, 10.783], [4.372, 2.923, 6.526], [5.309, 5.519, 8.73], [1.494, 2.882, 11.561], [8.12, 6.435, 12.771], [2.147, 4.325, 18.816], [7.802, 5.913, 19.199], [2.566, 3.353, 22.618], [4.317, 4.767, 23.104], [6.118, 7.649, 17.004], [9.466, 3.172, 20.418], [4.316, 10.015, 23.118], [6.071, 5.879, 22.824], [6.287, 8.725, 20.5], [9.565, 3.35, 22.622], [0.816, 4.765, 23.104], [2.416, 8.453, 20.52], [2.642, 7.024, 19.131], [2.566, 0.627, 22.822], [9.545, 8.451, 20.547], [4.315, 8.641, 24.59], [0.766, 0.638, 19.402], [7.812, 3.392, 24.577], [4.88, 10.049, 15.434], [3.039, 9.441, 14.93], [9.567, 2.099, 24.206], [2.566, 8.601, 22.634], [4.313, 3.395, 24.575], [0.818, 10.013, 23.118], [9.822, 3.308, 16.173], [9.622, 7.169, 18.863], [0.791, 9.8, 21.017], [0.806, 5.843, 19.296], [2.26, 9.722, 18.974], [7.818, 4.765, 23.108], [0.816, 6.199, 24.635], [6.232, 10.356, 19.233], [4.317, 0.956, 24.635], [6.064, 3.355, 22.62], [6.064, 8.603, 22.635], [9.526, 4.657, 19.068], [7.608, 2.097, 20.052], [0.817, 0.955, 24.636], [0.819, 3.394, 24.575], [9.646, 9.822, 18.956], [2.567, 7.346, 24.214], [4.26, 4.472, 20.998], [7.822, 6.199, 24.638], [9.566, 0.622, 22.827], [6.069, 0.628, 22.824], [3.549, 3.684, 16.25], [1.66, 1.339, 15.865], [0.843, 4.558, 20.968], [7.953, 9.808, 21.02], [9.568, 5.877, 22.82], [9.565, 8.599, 22.633], [4.316, 6.2, 24.634], [5.983, 3.393, 20.46], [7.815, 10.013, 23.12], [6.067, 2.103, 24.205], [9.449, 7.267, 15.118], [2.583, 3.222, 20.422], [9.429, 0.56, 16.483], [7.733, 6.422, 17.168], [2.567, 2.104, 24.204], [4.3, 9.351, 20.85], [2.565, 5.88, 22.819], [4.787, 1.06, 16.823], [7.887, 7.28, 20.739], [8.015, 0.648, 18.513], [7.817, 0.954, 24.64], [9.568, 7.346, 24.214], [0.817, 8.641, 24.59], [6.068, 7.348, 24.215], [0.743, 7.268, 20.803], [7.812, 8.639, 24.591], [6.077, 7.336, 19.075], [8.947, 5.424, 14.469], [7.438, 2.06, 16.996], [2.254, 1.831, 18.652], [4.177, 0.409, 18.675], [1.665, 3.356, 16.82], [1.48, 10.201, 15.322], [5.659, 4.013, 16.527], [9.751, 1.868, 18.817], [6.012, 8.503, 15.22], [8.81, 1.985, 15.894], [9.42, 8.333, 16.892], [4.42, 2.091, 20.148], [7.766, 4.537, 20.964], [8.062, 5.491, 10.337], [0.446, 10.094, 14.12], [1.254, 4.485, 11.681], [1.156, 6.054, 17.168], [8.896, 3.653, 12.096], [8.732, 1.962, 14.097], [6.068, 0.758, 14.368], [4.708, 6.223, 16.646], [2.769, 7.371, 16.939], [6.323, 4.416, 18.729], [5.085, 2.921, 13.362], [7.583, 9.295, 17.368]]}, "structure_after_r2SCAN": {"cell_angstrom": [10.5, 10.5, 30.0], "elements": "O Si O O O O Si O O O Si O O O Si O O Si O Si O Si O O O Si O Si Si O Si Si O O O O Si O O O O O Si O O O O O Si Si Si Si O O O O O O O O Si O O Si Si Si O O Si O Si O O Hf O Hf Hf Hf Hf O Hf O Hf Hf O O Hf O Hf O Hf O Hf O O Hf O O O Hf O Hf O O O O O O O O O O Hf O O O O O O O O O O O Hf Hf Hf O Hf O O Hf O O O O Hf O Hf O Hf O O O Ce O O Ce Ce V Ce O O V Ce O O O O O O O O O O Ce O O O", "tags": "0101000010011010010001010111010000100011110111101101010110111110100100111122112212211212121122221111122122211221212221111222122111121211122221211111111111111111111111111", "positions_angstrom": [[2.121, 7.28, 5.36], [6.732, 9.241, 9.87], [10.264, 1.556, 8.095], [0.979, 2.072, 20.719], [2.691, 8.242, 7.85], [8.355, 8.876, 6.915], [4.831, 10.38, 6.244], [0.05, 10.174, 6.135], [6.378, 1.479, 11.629], [6.27, 8.581, 8.483], [0.687, 0.964, 6.872], [2.93, 9.005, 11.43], [1.397, 2.403, 10.014], [10.127, 7.461, 5.732], [2.431, 7.506, 11.149], [0.096, 8.623, 8.147], [5.405, 4.219, 6.51], [4.916, 5.749, 10.29], [1.073, 3.748, 7.7], [0.381, 2.865, 8.855], [3.674, 9.359, 5.666], [8.573, 4.085, 10.453], [3.021, 3.514, 5.837], [8.936, 1.232, 11.386], [0.8, 4.905, 5.376], [9.418, 2.236, 12.554], [4.553, 8.947, 17.157], [5.551, 1.422, 12.985], [0.868, 6.426, 5.944], [7.809, 8.286, 10.635], [1.425, 3.586, 6.125], [3.498, 0.993, 8.467], [4.831, 1.484, 5.77], [4.603, 10.494, 7.836], [7.37, 0.21, 9.556], [6.742, 6.724, 6.753], [9.913, 8.779, 6.685], [4.023, 2.496, 8.069], [3.503, 0.664, 10.042], [7.258, 4.362, 15.107], [0.781, 5.058, 14.184], [7.543, 2.941, 9.911], [6.857, 8.356, 6.997], [3.547, 6.565, 10.462], [3.336, 4.923, 13.284], [9.864, 3.868, 9.55], [5.976, 6.588, 11.159], [1.055, 6.288, 7.563], [4.099, 3.78, 12.421], [7.574, 6.792, 11.25], [1.317, 7.613, 8.453], [1.778, 5.376, 12.977], [0.813, 2.128, 5.722], [1.852, 6.934, 12.547], [2.126, 0.716, 7.614], [1.229, 9.039, 16.477], [3.026, 2.641, 12.019], [6.137, 9.443, 6.001], [4.768, 4.323, 11.056], [1.264, 7.466, 10.041], [4.035, 10.143, 11.191], [0.523, 2.218, 12.557], [4.302, 0.41, 12.613], [5.452, 5.758, 7.124], [7.554, 1.448, 10.556], [3.242, 7.932, 6.332], [4.287, 6.706, 6.517], [5.414, 9.431, 10.771], [4.372, 2.923, 6.526], [5.309, 5.519, 8.73], [1.541, 2.934, 11.526], [8.171, 6.522, 12.709], [2.238, 4.345, 18.676], [7.933, 5.942, 19.108], [2.702, 3.373, 22.511], [4.453, 4.788, 22.997], [6.29, 7.697, 16.907], [9.608, 3.203, 20.318], [4.452, 10.035, 23.01], [6.207, 5.9, 22.717], [6.413, 8.756, 20.393], [9.701, 3.37, 22.515], [0.952, 4.785, 22.997], [2.55, 8.479, 20.423], [2.791, 7.04, 19.039], [2.702, 0.648, 22.714], [9.675, 8.478, 20.444], [4.451, 8.661, 24.482], [0.903, 0.665, 19.314], [7.948, 3.412, 24.47], [5.023, 10.058, 15.286], [3.198, 9.425, 14.748], [9.703, 2.119, 24.099], [2.702, 8.622, 22.527], [4.449, 3.416, 24.468], [0.953, 10.033, 23.01], [9.968, 3.282, 16.069], [9.735, 7.197, 18.77], [0.921, 9.823, 20.914], [0.921, 5.881, 19.199], [2.39, 9.737, 18.88], [7.954, 4.785, 23.0], [0.952, 6.22, 24.528], [6.347, 10.378, 19.12], [4.453, 0.976, 24.527], [6.2, 3.375, 22.513], [6.2, 8.623, 22.527], [9.663, 4.681, 18.963], [7.742, 2.121, 19.974], [0.953, 0.975, 24.529], [0.955, 3.414, 24.468], [9.806, 9.847, 18.834], [2.703, 7.366, 24.106], [4.391, 4.496, 20.885], [7.958, 6.219, 24.531], [9.702, 0.642, 22.719], [6.204, 0.648, 22.717], [3.66, 3.749, 16.178], [1.862, 1.326, 15.716], [0.984, 4.588, 20.853], [8.092, 9.844, 20.887], [9.704, 5.898, 22.713], [9.701, 8.619, 22.526], [4.452, 6.221, 24.526], [6.121, 3.409, 20.367], [7.951, 10.033, 23.012], [6.203, 2.123, 24.098], [9.563, 7.309, 15.021], [2.724, 3.263, 20.303], [9.59, 0.575, 16.34], [7.858, 6.421, 17.055], [2.703, 2.124, 24.096], [4.431, 9.368, 20.738], [2.701, 5.9, 22.712], [4.906, 1.062, 16.684], [8.016, 7.307, 20.647], [8.148, 0.658, 18.458], [7.953, 0.974, 24.532], [9.704, 7.366, 24.106], [0.953, 8.661, 24.482], [6.204, 7.368, 24.108], [0.874, 7.296, 20.696], [7.948, 8.66, 24.484], [6.212, 7.368, 18.971], [9.027, 5.473, 14.364], [7.581, 2.049, 16.949], [2.379, 1.85, 18.524], [4.293, 0.422, 18.531], [1.779, 3.291, 16.722], [1.657, 10.186, 15.162], [5.779, 4.105, 16.455], [9.886, 1.893, 18.736], [6.17, 8.517, 15.109], [8.916, 1.985, 15.799], [9.606, 8.362, 16.8], [4.558, 2.143, 19.978], [7.903, 4.57, 20.849], [8.153, 5.612, 10.269], [0.584, 10.07, 13.995], [1.328, 4.543, 11.633], [1.229, 6.188, 17.079], [8.899, 3.747, 12.057], [8.78, 1.983, 14.004], [6.226, 0.796, 14.27], [4.891, 6.232, 16.553], [2.915, 7.375, 16.867], [6.446, 4.435, 18.629], [5.143, 2.968, 13.35], [7.744, 9.295, 17.284]]}, "run_times": ["melt and quench of 2 cells with the learned potential PET-MAD, 64 runs (169 atoms): 2,076 to 7,426 s each on 4 vCPUs (AMD EPYC, Intel Xeon).", "r²SCAN relaxation, 126 runs (169 atoms): 527 to 4,284 s each on 16 vCPUs (AMD EPYC, Intel Xeon).", "HSE06 single point, 4 runs (169 atoms): 1,064 to 1,341 s each on 16 vCPUs (AMD EPYC, Intel Xeon).", "r²SCAN relaxation, with no result as it passed its time limit: 21,604 s on 16 vCPUs (Intel Xeon)."]}